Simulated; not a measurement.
{"formula": "Ca2MgCu3", "space_group": "R-3m", "property": "relaxed structure and formation energy", "method": {"name": "r²SCAN", "program": "dft", "known_error": "On alloys and other crystals with few anions or none in our tests, it missed measured formation enthalpies by 0.05 eV per atom and volumes by 1.5% on average. Its competing phases and elements may have used any of our builds. Put on one zero, their energies agreed within 0.13 meV per atom in nine of ten, but about one magnetic run in fifty ended in another state."}, "notes": ["A learned potential took the relaxation's first steps, and DFT finished it. No distortion of lower symmetry was looked for, except any that an order of spins or orbitals brings, so the crystal may be unstable against one.", "The hull is built from a list of measured and predicted phases of these elements, in the same method. Most of those were relaxed by a learned potential and then loosely by DFT, which in a few left the potential's cell as it was.", "In our tests the cohesive energies of 22 transition metals missed by 0.4 eV per atom on average, and a compound carries its elements' errors in proportion.", "The states at the Fermi level are averaged over about 0.1 eV.", "The formation energy is relative to fcc Ca, hcp Mg and fcc Cu.", "Our list of phases has no other structure of this formula, so none was compared."], "structure": {"cell": {"a": 5.534, "c": 13.126}, "sites": [["Ca", "6c", 0, 0, 0.3767], ["Mg", "3a", 0, 0, 0], ["Cu", "9d", 0.5, 0, 0.5]], "relaxed_in": "r²SCAN", "before_relaxation": {"source": "a calculated one from the Alexandria database", "space_group": "R-3m", "cell": {"a": 5.586, "c": 13.21}, "sites": [["Ca", "6c", 0, 0, 0.3761], ["Mg", "3a", 0, 0, 0], ["Cu", "9d", 0.5, 0, 0.5]]}}, "values": {"formation_energy_eV_per_atom": -0.024, "energy_above_hull_meV_per_atom": 93, "cohesive_energy_eV_per_atom": 2.95, "band_gap_eV": 0.0, "states_at_fermi_level_per_eV_per_atom": 0.49, "unenhanced_sommerfeld_coefficient_mJ_per_K2_per_mol_of_atoms": 1.16, "density_g_per_cm3": 4.22, "volume_Å3_per_atom": 19.34, "magnetic_order": "none", "dimensions_of_bonding": 3, "is_polar": false, "nearest_neighbours_Å": {"Mg–Cu": 2.71, "Ca–Cu": 3.19}, "neighbours": {"Ca": "9 Cu (3 at 3.19 and 6 at 3.21 Å), 4 Ca (1 at 3.24 and 3 at 3.39 Å) and 3 Mg at 3.25 Å", "Mg": "6 Cu at 2.71 Å and 6 Ca at 3.25 Å [icosahedron]", "Cu": "2 Mg at 2.71 Å, 4 Cu at 2.77 Å and 6 Ca (2 at 3.19 and 4 at 3.21 Å) [icosahedron]"}, "lowest_mixture_of_other_formulas": [{"formula": "CaCu", "space_group": "P2_1/m", "share_of_atoms": 0.5, "formation_energy_eV_per_atom": -0.108, "structure_is_from": "the Materials Project"}, {"formula": "CaMg2Cu9", "space_group": "P6_3/mmc", "share_of_atoms": 0.333, "formation_energy_eV_per_atom": -0.123, "structure_is_from": "OQMD"}, {"formula": "CaMg2", "space_group": "P6_3/mmc", "share_of_atoms": 0.167, "formation_energy_eV_per_atom": -0.131, "structure_is_from": "the Materials Project"}], "energy_above_that_mixture_meV_per_atom": 93}, "notes_on_the_results": {"notes": ["No lower state came from starting with parallel or opposed spins."]}, "run_times": {"relaxation_and_ground_state": ["The learned potential PET-MAD, first guess at the structure, which DFT may not use (6 atoms): 9 s on 4 vCPUs (Intel Xeon).", "r²SCAN single point, 10 runs: from 6 s (6 atoms, 7×7×7 k-mesh, light settings) to 24 s (12 atoms, 200 k-points, spin-polarised, light settings) on 4 vCPUs (AMD EPYC), summing to 2.1 min.", "r²SCAN single point, 2 runs (12 atoms, 200 k-points, spin-polarised, light settings): 12 to 17 s each on 16 vCPUs (AMD EPYC).", "r²SCAN relaxation (6 atoms, 7×7×7 k-mesh, 5 steps): 14 s on 4 vCPUs (AMD EPYC).", "r²SCAN single point with band energies (6 atoms, 432 k-points, bands at 189 k-points): 20 s on 4 vCPUs (AMD EPYC).", "Together these used 19 vCPU-minutes."]}}